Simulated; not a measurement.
{"material": "amorphous Hf₅₁Sc₃₀Sr₁₉ oxide", "family": "amorphous high-κ oxides", "design": {"base": "Hf", "second": "Sc", "second_percent": 30, "third": "Sr", "third_percent": 19, "fourth": null, "fourth_percent": 0, "nitrogen": 0}, "nominal_atomic_percent": {"Hf": 19.17, "O": 62.41, "Sc": 11.28, "Sr": 7.14}, "method": "One cell of this glass, which learned potentials quenched from the melt and DFT then relaxed. One cell's values scatter about the glass's. Springs kept the hot anions from pairing. So fast a quench leaves more disorder than a real glass has, and the composition may really crystallise or unmix. VASP then calculated the cells in r²SCAN+rVV10 at one k-point, without spin. A cell counts as relaxed if no force is over 0.15 eV/Å. A learned potential proposes how the ions follow a strain or a field, and directions in which it slides are pinned. That can leave one cell's modulus a fifth too high. The moduli are Voigt's averages, an upper bound. Neighbours are counted within 1.32 times the cation's usual distance to its three nearest anions, and their means are over the cations. The mean bond length averages each kind of bond's median. The formation energy is from the elements' crystals and molecules, whose runs had their own cutoff and k-meshes, with no correction. The electrons' responses are plain r²SCAN's. The spectrum is of independent electrons on a finer mesh, with the empty bands raised by HSE06's shift. Tauc's line is fitted where α is 30,000 to 200,000 per cm, and no gap is given where it ends well below the cells' lowest transitions. The index is at 633 nm, from ε∞ in a finite field, with that spectrum's dispersion.", "check_against_measurements": {"summary": "Against measurements on dense films and bulk glasses of oxides and oxynitrides, this method's mean error, and its root-mean-square error in a change, were: density 1% low and 5% (45 cases); Young's modulus 18% low and 21% (29 cases); index 1% high and 3% (34 cases); dielectric constant κ 3% low and 37% (76 cases); Tauc gap 13% low and 23% (31 cases, and 1 with no value). Over amorphous materials of all sorts, they were 1% high and 2% for 50 bond lengths, and 1% high and 13% for 53 coordination numbers. No formation energy or thermal conductivity was compared.", "properties": {"density": {"bar": "met", "least_change_taken_as_resolved": "12%"}, "Young's modulus": {"bar": "missed, with an error in a change of 21% (23% among films), against a bar of 11% and 64% for predicting no change", "least_change_taken_as_resolved": "26%"}, "refractive index": {"bar": "missed, with an error in a change of 4.1% among films, against a bar of 3.5% and 19% for predicting no change", "least_change_taken_as_resolved": "7%"}, "dielectric constant κ": {"bar": "missed, with an error in a change of 37% (45% among films), against a bar of 15% and 90% for predicting no change", "least_change_taken_as_resolved": "57%"}, "Tauc gap": {"bar": "missed, with an error in a change of 23%, against a bar of 9% and 39% for predicting no change", "least_change_taken_as_resolved": "26%"}, "mean bond length": {"bar": "missed, with an error in a change of 2.7% among films, against a bar of 2% and 22% for predicting no change", "least_change_taken_as_resolved": "4%"}, "mean coordination number": {"bar": "missed, with an error in a change of 13% (15% among films), against a bar of 10% and 69% for predicting no change", "least_change_taken_as_resolved": "17%"}}}, "atoms_in_the_cell": {"Hf": 19, "O": 63, "Sc": 12, "Sr": 7}, "density_g_per_cm3": 6.806, "youngs_modulus_gpa": 116.14, "mean_coordination": 6.158, "mean_bond_length_angstrom": 2.213, "formation_energy_ev_per_atom": -3.716, "static_dielectric_constant": 16.201, "refractive_index": 2.001, "tauc_gap_ev": 5.572, "bulk_modulus_gpa": 109.314, "shear_modulus_gpa": 43.895, "electronic_dielectric_constant": 3.891, "hse06_gap_between_levels_at_gamma_ev": 5.521, "failures": [], "structure_from_the_learned_potential": {"cubic_cell_side_angstrom": 11.08, "positions_angstrom": {"Hf": [[7.341, 8.085, 5.187], [10.156, 10.694, 4.96], [10.152, 5.89, 6.951], [7.775, 4.886, 4.798], [4.155, 7.563, 0.518], [9.567, 8.665, 9.588], [1.728, 6.911, 9.42], [2.11, 9.199, 3.575], [1.738, 3.952, 8.01], [10.198, 4.718, 2.851], [1.317, 1.603, 3.144], [8.93, 0.789, 9.723], [3.354, 9.886, 8.933], [2.88, 1.981, 10.66], [4.607, 4.546, 9.759], [7.423, 3.526, 8.32], [9.454, 8.879, 2.441], [4.757, 6.972, 3.632], [6.9, 1.817, 5.22]], "O": [[10.196, 7.792, 7.871], [8.18, 4.203, 2.869], [5.184, 6.832, 6.017], [5.091, 6.241, 1.809], [9.802, 5.09, 4.784], [6.824, 6.419, 3.903], [7.497, 8.73, 2.076], [2.883, 7.546, 4.733], [2.746, 4.486, 6.305], [0.598, 9.299, 4.848], [9.432, 2.304, 10.944], [8.128, 3.364, 6.354], [5.596, 8.776, 4.401], [9.668, 6.789, 2.231], [1.23, 3.368, 10.03], [2.286, 8.046, 7.896], [3.614, 2.867, 8.949], [5.331, 9.127, 0.321], [1.712, 2.286, 1.23], [8.003, 7.647, 10.285], [5.168, 6.424, 10.228], [0.602, 8.536, 2.225], [2.779, 8.615, 10.399], [3.011, 5.44, 8.836], [0.397, 5.515, 8.706], [10.738, 2.844, 2.91], [4.881, 0.16, 9.217], [7.391, 0.494, 0.26], [8.784, 1.107, 5.243], [6.409, 1.409, 3.382], [6.015, 3.715, 4.983], [3.638, 3.949, 0.365], [4.857, 9.132, 7.817], [8.877, 4.726, 8.812], [2.106, 0.307, 9.867], [10.114, 10.819, 2.875], [5.809, 4.649, 7.867], [9.444, 9.516, 0.519], [7.212, 9.105, 6.805], [2.911, 2.354, 3.878], [10.588, 10.416, 6.921], [1.136, 5.379, 2.848], [3.629, 8.323, 2.385], [8.144, 6.386, 6.273], [2.199, 10.449, 7.391], [0.564, 6.72, 5.957], [8.939, 9.011, 4.478], [10.523, 10.594, 9.596], [7.935, 10.045, 9.246], [10.744, 4.867, 0.704], [3.411, 10.181, 4.783], [3.898, 5.235, 4.124], [0.415, 1.19, 4.974], [2.214, 6.307, 0.338], [6.339, 3.464, 10.175], [2.083, 10.911, 2.503], [1.34, 2.071, 7.37], [5.732, 0.771, 6.342], [0.016, 4.106, 6.749], [4.458, 1.381, 0.687], [7.273, 1.491, 8.653], [9.937, 1.886, 8.305], [0.117, 7.767, 10.485]], "Sc": [[1.941, 5.698, 4.787], [10.328, 3.85, 10.056], [6.376, 10.624, 7.851], [4.676, 4.917, 6.068], [1.701, 4.323, 0.933], [0.709, 8.689, 6.748], [0.661, 0.432, 8.225], [4.139, 8.706, 5.977], [5.911, 1.421, 10.402], [7.29, 9.455, 0.198], [10.337, 2.361, 6.367], [0.406, 6.883, 1.218]], "Sr": [[4.741, 3.341, 2.654], [0.81, 10.231, 0.513], [4.976, 10.584, 2.551], [6.507, 7.165, 8.294], [3.198, 1.223, 6.027], [7.436, 6.228, 1.227], [8.653, 1.645, 2.148]]}}, "structure_relaxed_by_dft": {"cubic_cell_side_angstrom": 11.065, "positions_angstrom": {"Hf": [[7.329, 8.083, 5.17], [10.155, 10.684, 4.944], [10.133, 5.884, 6.947], [7.761, 4.889, 4.807], [4.14, 7.535, 0.52], [9.556, 8.659, 9.585], [1.72, 6.905, 9.406], [2.108, 9.162, 3.568], [1.733, 3.954, 7.998], [10.171, 4.714, 2.856], [1.316, 1.579, 3.128], [8.917, 0.787, 9.712], [3.349, 9.872, 8.932], [2.872, 1.982, 10.632], [4.595, 4.541, 9.728], [7.408, 3.526, 8.315], [9.448, 8.854, 2.441], [4.761, 6.969, 3.626], [6.898, 1.826, 5.214]], "O": [[10.188, 7.78, 7.868], [8.163, 4.184, 2.885], [5.187, 6.836, 6.002], [5.09, 6.208, 1.807], [9.791, 5.091, 4.793], [6.812, 6.413, 3.898], [7.482, 8.691, 2.08], [2.88, 7.535, 4.736], [2.737, 4.467, 6.293], [0.594, 9.273, 4.842], [9.393, 2.321, 10.922], [8.113, 3.356, 6.35], [5.586, 8.773, 4.39], [9.648, 6.769, 2.232], [1.23, 3.361, 10.017], [2.292, 8.048, 7.89], [3.597, 2.868, 8.911], [5.312, 9.11, 0.317], [1.683, 2.251, 1.206], [7.991, 7.631, 10.275], [5.173, 6.407, 10.22], [0.593, 8.511, 2.229], [2.772, 8.584, 10.388], [3.012, 5.45, 8.806], [0.391, 5.498, 8.705], [10.739, 2.844, 2.898], [4.868, 0.171, 9.207], [7.387, 0.485, 0.259], [8.783, 1.115, 5.224], [6.409, 1.426, 3.37], [6.003, 3.719, 4.995], [3.615, 3.932, 0.346], [4.857, 9.117, 7.82], [8.861, 4.742, 8.784], [2.099, 0.292, 9.857], [10.148, 10.813, 2.858], [5.791, 4.639, 7.854], [9.421, 9.507, 0.523], [7.198, 9.108, 6.785], [2.921, 2.35, 3.837], [10.58, 10.421, 6.909], [1.13, 5.376, 2.846], [3.62, 8.291, 2.381], [8.128, 6.393, 6.264], [2.209, 10.44, 7.378], [0.577, 6.709, 5.967], [8.924, 9.028, 4.459], [10.508, 10.574, 9.585], [7.919, 10.027, 9.236], [10.717, 4.855, 0.706], [3.402, 10.166, 4.775], [3.892, 5.234, 4.126], [0.439, 1.189, 4.965], [2.208, 6.277, 0.33], [6.328, 3.463, 10.168], [2.097, 10.877, 2.497], [1.331, 2.069, 7.357], [5.723, 0.772, 6.323], [0.017, 4.099, 6.743], [4.45, 1.393, 0.686], [7.264, 1.49, 8.637], [9.937, 1.889, 8.312], [0.12, 7.762, 10.477]], "Sc": [[1.937, 5.682, 4.785], [10.311, 3.854, 10.032], [6.369, 10.616, 7.847], [4.661, 4.921, 6.064], [1.686, 4.292, 0.947], [0.708, 8.677, 6.741], [0.672, 0.434, 8.226], [4.134, 8.7, 5.975], [5.907, 1.417, 10.399], [7.272, 9.429, 0.208], [10.342, 2.35, 6.362], [0.408, 6.86, 1.214]], "Sr": [[4.765, 3.367, 2.64], [0.797, 10.224, 0.527], [4.941, 10.597, 2.565], [6.502, 7.168, 8.283], [3.194, 1.233, 6.012], [7.42, 6.196, 1.193], [8.646, 1.634, 2.147]]}}, "run_times": ["melt and quench on the learned potential PET-MAD-S 1.6 (with VASP's single points, to correct its pressure), 6 runs (96 to 101 atoms): 6,600 to 7,264 s each on 4 vCPUs (AMD EPYC).", "r²SCAN+rVV10 relaxation in VASP, 6 runs (96 to 101 atoms): 498 to 2,868 s each on 16 vCPUs (AMD EPYC, Intel Xeon).", "r²SCAN response to a field in VASP, 4 runs (96 to 101 atoms): 1,071 to 2,615 s each on 16 vCPUs (AMD EPYC, Intel Xeon).", "r²SCAN+rVV10 force constants in VASP, 4 runs (96 to 101 atoms): 845 to 1,015 s each on 16 vCPUs (AMD EPYC, Intel Xeon).", "r²SCAN+rVV10 elastic constants in VASP, 6 runs (96 to 101 atoms): 1,321 to 2,465 s each on 16 vCPUs (AMD EPYC, Intel Xeon).", "HSE06 levels in VASP, 4 runs (96 to 101 atoms): 321 to 436 s each on 16 vCPUs (AMD EPYC, Intel Xeon).", "r²SCAN optical spectrum in VASP, 4 runs (96 to 101 atoms): 941 to 1,376 s each on 16 vCPUs (AMD EPYC)."]}